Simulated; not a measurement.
{"formula": "Be3Al2Si6O18", "space_group": "P6/mcc", "property": "the electronic permittivity and Born charges in a chosen functional, on the same structure", "method": {"name": "the electrons' response, starting from the crystal as relaxed in r²SCAN", "program": "our DFT code", "settings": {"functional": "r2scan"}, "run_in": "r²SCAN", "as_run": ["Our DFT code calculated the response to a field by perturbation theory in r²SCAN, on the structure from r²SCAN."], "by_quantity": ["birefringence: r²SCAN, on the structure from r²SCAN, of the electrons alone, at long wavelengths; in size", "electronic permittivity: r²SCAN, on the structure from r²SCAN", "refractive index: r²SCAN, on the structure from r²SCAN, of the electrons alone, at long wavelengths"], "in_general": "Perturbation theory in the chosen functional, with no U, gives the electrons' response to a uniform field, with local fields and exchange and correlation. The structure and magnetic order stay the ground state's, so a difference between functionals is the electrons' alone. Against about 20 crystals' measurements, the mean permittivity in PBEsol was typically 10% high, in r²SCAN 4% high and in HSE06 2% off, more at narrow gaps. Our DFT code, or in a repeat VASP, gives the permittivity and the Born charges, and our own scripts impose the crystal's symmetry and the charges' sum rule, and take square roots for the indices."}, "notes": ["Our DFT code calculated the response to a field by perturbation theory in r²SCAN, on the structure from r²SCAN."], "structure": {"cell": {"a": 9.215, "c": 9.212}, "sites": [["Be", "6f", 0.5, 0, 0.25], ["Al", "4c", "1/3", "2/3", 0.25], ["Si", "12l", 0.1157, 0.3881, 0], ["O", "12l", 0.0738, 0.7633, 0], ["O", "24m", 0.1453, 0.4991, 0.1454]], "relaxed_in": "r²SCAN", "starting_structure": "a measured one from the Crystallography Open Database"}, "values": {"electronic_permittivity_in_r²SCAN": 2.42, "refractive_index_in_r²SCAN": 1.556, "birefringence_in_r²SCAN": 0.002}, "notes_on_the_results": {"notes": ["Electronic permittivity ε∞, with the ions held: 2.42 in the plane of a and b and 2.42 along c, with a mean of 2.42. Well below the gap and above the vibrations, the mean gives a refractive index of 1.556, and the birefringence is 0.002, with the lower index for a field along c.", "Born charges in e, as means over directions: Be +1.89 (principal values +1.30, +2.15 and +2.22), Al +3.03, Si +3.36 (principal values +3.03, +3.11 and +3.95), O1 −1.78 (principal values −3.22, −1.06 and −1.05), O2 −1.77 (principal values −2.39, −1.81 and −1.10)."]}, "run_times": {"this_calculation": ["Our DFT code, r²SCAN single point (58 atoms, 3×3×3 k-mesh): 22 s on 4 vCPUs (Intel Xeon).", "Our DFT code, r²SCAN DFPT permittivity and Born charges with their ground state (58 atoms, 3×3×3 k-mesh): 1.9 min on 16 vCPUs (AMD EPYC).", "Together these used 31 vCPU-minutes."]}}